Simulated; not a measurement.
{"formula": "In2GaSn3", "space_group": "C2/m", "property": "electric field gradients and quadrupole couplings", "method": {"name": "r²SCAN", "program": "dft", "known_error": "In our tests on 74 crystals, 83 quadrupole couplings of various elements lay typically 10% from the measured ones, and within 25% four times in five, though small ones can be far off."}, "notes": ["Spin–orbit coupling is left out, which can move the gradients at and beside In and Sn. In our tests it moved some heavy elements' by next to nothing, and Bi's in Bi₂Se₃ by over half.", "The remaining notes are on the crystal's structure and ground state.", "r²SCAN puts grey tin, the reference for Sn, about 0.1 eV per atom too far below white tin, the metal (against the real difference in Mehl et al., arXiv:2010.07168). So a metal's formation energy can be about 0.1 eV too high for each Sn atom, as our fit to measured intermetallics also finds, with a wide scatter. That changes its energy above the hull only where elemental Sn is a competing phase."], "caution": "Some of these results are doubtful; see the notes after them.", "structure": {"cell": {"a": 7.278, "b": 12.527, "c": 7.398, "beta": 108.94}, "sites": [["In", "2a", 0, 0, 0], ["In", "2d", 0, 0.5, 0.5], ["In", "4g", 0, 0.3436, 0], ["Ga", "4h", 0, 0.1699, 0.5], ["Sn", "4i", 0.2202, 0, 0.7206], ["Sn", "8j", 0.2465, 0.1762, 0.2693]], "relaxed_in": "r²SCAN", "starting_structure": "a calculated one from the Alexandria database"}, "values": {"sites": null}, "ground_state": {"method": "r²SCAN", "program": "dft", "energy_above_hull_meV_per_atom": 110, "magnetic_order": "none"}, "notes_on_the_results": {"notes": ["The gradients are for atoms at rest. Vzz is the tensor's principal value of largest size, in 10²¹ V/m², and η its asymmetry. C_Q is the size of eQVzz/h, for ⁶⁹Ga, which has spin 3/2 and Q = +171 mb (Stone, IAEA, INDC(NDS)-0833, 2021). A site's number counts its element's sites in the structure's order. None is given as a value, since a gradient at Ga didn't settle.", "The gradient at Ga didn't settle, since its Vzz of about +0.34 changes by 0.16 on a coarser mesh of k-points.", "Vzz at other sites: In1 −6.19, In2 +3.46, In3 −4.06, Sn1 +1.46 (with η = 0.83, so of unsure sign), Sn2 +1.23. Vzz at Sn2 is unsure, since it changes much with the k-points.", "At another element's site that isn't called unsure, a coarser mesh of k-points may change the gradient by up to a quarter, or by 0.04 × 10²¹ V/m² where it is small."]}, "run_times": {"this_property": ["r²SCAN single point with electric field gradients, 2 runs (12 atoms): 26 s (288 k-points) and 52 s (600 k-points) on 16 vCPUs (Intel Xeon)."]}}